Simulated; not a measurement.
{"formula": "Ni2MnO2(BO3)", "space_group": "Pbam", "property": "magnetic ground state among collinear orders", "method": {"name": "r²SCAN+U (U = 2.4 eV on Ni and 1.7 eV on Mn)", "program": "dft", "known_error": "On oxides and halides with a U in our tests, it told rightly whether a magnet has a net moment or is an antiferromagnet in 158 of 184, missed measured ordered moments by 0.3 μB on average, and gave an order to 10 of 11 that really have none. Its competing phases and elements may have used any of our builds. Put on one zero, their energies agreed within 0.13 meV per atom in nine of ten, but about one magnetic run in fifty ended in another state."}, "notes": ["The moments are spins alone, and a site's is that within a sphere whose radius is about 0.4 of its atom's shortest bond.", "A label such as Ni1 counts that element's sites, in the structure's order.", "In our tests on oxides, the gap in r²SCAN with a U missed measured ones by 0.5 eV on average, and was about as often too wide as too narrow."], "caution": "Some of these results are doubtful; see the notes after them.", "structure": {"cell": {"a": 9.125, "b": 12.58, "c": 2.946}, "sites": [["Ni", "2a", 0, 0, 0], ["Ni", "2d", 0, 0.5, 0.5], ["Ni", "4g", 0.004, 0.2805, 0], ["Mn", "4h", 0.2412, 0.1153, 0.5], ["B", "4h", 0.2208, 0.8612, 0.5], ["O", "4g", 0.1109, 0.1429, 0], ["O", "4g", 0.1179, 0.58, 0], ["O", "4h", 0.1269, 0.3605, 0.5], ["O", "4h", 0.1446, 0.7667, 0.5], ["O", "4h", 0.1463, 0.956, 0.5]], "relaxed_in": "r²SCAN+U (U = 2.4 eV on Ni and 1.7 eV on Mn)", "starting_structure": "a guess, made by putting other elements into another crystal's structure, and relaxing or resizing it with learned potentials"}, "values": {"magnetic_order": "antiferromagnetic", "kind_of_order_is_decided_in_this_method": true, "net_moment_μB_per_formula_unit": 0.0, "site_moments_μB": {"Ni1": [1.7, -1.7], "Ni2": [1.68, -1.68], "Ni3": [1.69, -1.69], "Mn": [3.39, -3.39], "O2": [0.04, -0.04], "O4": [0.04, -0.04], "O5": [0.04, -0.04]}, "list_of_orders": [{"order": "the ground state's order (spins opposed in all of the Mn–Ni2 pairs at 2.77 Å, all of the Ni1–Ni1 pairs at 2.95 Å, half of the Mn–Ni1 pairs at 3.02 Å, none of the Mn–Ni2 pairs at 4.05 Å, none of the Ni3–Ni3 pairs at 4.63 Å and none of the Mn–Ni2 pairs at 5.32 Å)", "energy_meV_per_magnetic_atom": -19.7}, {"order": "spins opposed in none of the Mn–Ni2 pairs at 2.77 Å, none of the Ni1–Ni1 pairs at 2.95 Å, all of the Mn–Ni1 pairs at 3.02 Å, none of the Mn–Ni2 pairs at 4.05 Å, all of the Ni3–Ni3 pairs at 4.63 Å and all of the Mn–Ni2 pairs at 5.32 Å", "energy_meV_per_magnetic_atom": -18.0}, {"order": "spins opposed in all of the Mn–Ni2 pairs at 2.77 Å, all of the Ni1–Ni1 pairs at 2.95 Å, half of the Mn–Ni1 pairs at 3.02 Å, none of the Mn–Ni2 pairs at 4.05 Å, none of the Ni3–Ni3 pairs at 4.63 Å and all of the Mn–Ni2 pairs at 5.32 Å", "energy_meV_per_magnetic_atom": -18.0}, {"order": "spins opposed in none of the Mn–Ni2 pairs at 2.77 Å, all of the Ni1–Ni1 pairs at 2.95 Å, half of the Mn–Ni1 pairs at 3.02 Å, all of the Mn–Ni2 pairs at 4.05 Å, none of the Ni3–Ni3 pairs at 4.63 Å and all of the Mn–Ni2 pairs at 5.32 Å", "energy_meV_per_magnetic_atom": -8.1}, {"order": "Mn opposed to Ni (spins opposed in all of the Mn–Ni2 pairs at 2.77 Å, none of the Ni1–Ni1 pairs at 2.95 Å, all of the Mn–Ni1 pairs at 3.02 Å, all of the Mn–Ni2 pairs at 4.05 Å, none of the Ni3–Ni3 pairs at 4.63 Å and all of the Mn–Ni2 pairs at 5.32 Å)", "energy_meV_per_magnetic_atom": -2.4}, {"order": "parallel spins", "energy_meV_per_magnetic_atom": 0}]}, "ground_state": {"method": "r²SCAN+U", "program": "dft", "energy_above_hull_meV_per_atom": 0}, "notes_on_the_results": {"notes": ["By their coarse meshes of k-points, the list's energies can be several meV off.", "Spins are opposed in all of the Mn–Ni2 pairs at 2.77 Å and in all of the Mn–Mn pairs at 2.95 Å. The pairs that O bridges at over 140° are Mn–O–Ni at 4.04 Å (163°), all parallel.", "This is the lowest state found from 59 collinear starts. The list's distances and energies, per Ni or Mn atom, are from rougher runs with fewer k-points, on the structure relaxed from parallel spins. With the two compared states relaxed and with the full k-points, this state lies 20 meV per Ni or Mn atom below parallel spins. In rougher runs, whose k-points may differ, another magnetic order lies only 1.7 meV per Ni or Mn atom above the one that is given, and has a gap in r²SCAN+U that is about 0.4 eV narrower. The list leaves out further states, from −17.8 up.", "In its magnetic order, a distortion shifts atoms by up to 0.01 Å, which is averaged out in the structure that is given.", "The electrons with a U may settle in several states, and this is the lowest that a search found in this cell."]}}